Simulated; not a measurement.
{"formula": "Cr2Ni3Pt4", "space_group": "C2/m", "property": "plasma frequency and Fermi velocity", "method": {"name": "r²SCAN", "program": "The DFT code and BoltzTraP2 26.3.1", "known_error": "In our tests on 28 metals, its plasma frequencies missed the measured ones by 13% in the median and were mostly too high, most of all in the magnets Fe and FeSn, at 1.7 and 2.6 times the measured."}, "notes": ["BoltzTraP2 interpolated the bands from 4826 irreducible k-points. The sums over the Fermi surface are at 300 K, without spin–orbit coupling. The plasma frequency is Drude's, unscreened. All electrons are taken to have one mean free path λ, which isn't calculated. Correlations that make electrons heavier are left out.", "These are the figures of the magnetic order that is given, and can change much with that order.", "The remaining notes are on the crystal's structure and ground state.", "r²SCAN puts the magnetic metals Cr, Fe and Co too low in energy beside many of their compounds, so one that has been made can seem unstable, most of all where that element is among its competing phases.", "r²SCAN can give a metal moments that are too large, or that the real one lacks, and can choose the wrong order."], "values": {"plasma_frequency_eV": 2.67, "rms_fermi_velocity_1e5_m_per_s": 2.04, "resistivity_times_mean_free_path_1e-16_ohm_m2": 15.4, "lowest_plasma_frequency_eV": 2.26, "highest_plasma_frequency_eV": 3.25, "resistivity_times_mean_free_path_along_best_axis_1e-16_ohm_m2": 11.7, "resistivity_times_mean_free_path_along_worst_axis_1e-16_ohm_m2": 19.6}, "structure": {"cell": {"a": 8.356, "b": 3.798, "c": 7.934, "beta": 107.94}, "sites": [["Cr", "4i", 0.3275, 0, 0.7715], ["Ni", "2a", 0, 0, 0], ["Ni", "4i", 0.3366, 0, 0.4516], ["Pt", "4i", 0.0106, 0, 0.3364], ["Pt", "4i", 0.3357, 0, 0.1112]], "relaxed_in": "r²SCAN", "starting_structure": "a calculated one from the Alexandria database"}, "ground_state": {"method": "r²SCAN", "program": "dft", "energy_above_hull_meV_per_atom": 53, "magnetic_order": "antiferromagnetic"}, "notes_on_the_results": {"notes": ["The plasma frequency is 3.25 eV at 5° from c, 2.38 along b and 2.26 at 5° from the normal to the bc plane, with a root mean square of 2.67. On their own k-mesh, these sums have 0.87 states per eV and atom at the Fermi level.", "The resistivity times λ is 11.7 × 10⁻¹⁶ Ω m² at 4° from c, 17.3 along b and 19.6 at 4° from the normal to the bc plane, with a harmonic mean of 15.4."]}, "run_times": {"this_property": ["r²SCAN single point with band energies, 35 runs (18 atoms, 400 k-points, spin-polarised): from 58 s (bands at 91 k-points) to 3.4 min (bands at 301 k-points) on 16 vCPUs, summing to 52 min.", "BoltzTraP2, band interpolation and Boltzmann transport, 4 runs (18 atoms): from 10 s (28 bands, 91 irreducible k-points) to 43 s (30 bands, 1,739 irreducible k-points) on 4 vCPUs (AMD EPYC), summing to 83 s.", "BoltzTraP2, band interpolation and Boltzmann transport (18 atoms, 30 bands, 4,826 irreducible k-points): 65 s on 32 vCPUs (AMD EPYC).", "Together these used 14 vCPU-hours."]}}